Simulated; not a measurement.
{"formula": "BaIrGeBi", "space_group": "P4/nmm", "property": "optical response and colour of a metal", "method": {"name": "r²SCAN+rVV10", "program": "dft", "known_error": "In our tests on 21 metals, its reflectance near 633 nm missed the measured one by 4 percentage points in the median, but by 19 to 28 in copper, TiN and AuAl₂, and in an earlier test by 38 in VN."}, "notes": ["The spectrum is that of independent particles, without local fields or spin–orbit coupling. The free electrons' damping isn't calculated, but taken as 0.1 eV. The transitions between bands are smeared by 0.1 eV, and their lifetimes, which would smooth peaks and dips, are left out.", "A reflectance is a flat surface's at normal incidence, and the colour is that of its mirror reflection in daylight. They and ε are means over polarisations. The film is free-standing and has that mean ε, and the sunlight is AM1.5G. The sphere is far smaller than the wavelength, and a value for a range is a mean over photon energy.", "The lowest plasmon is taken as the first energy at which ε₁ rises through zero with an ε₂ under 2, or under 5 if that zero is sharp. The strongest peak of energy loss can lie far higher. Over 8 eV ε₁ often grazes zero, so the plasmon can be many eV wide, and another zero could have counted. Its energy hasn't been tested against measurement."], "structure": {"origin_choice": 2, "cell": {"a": 4.318, "c": 11.745}, "sites": [["Ba", "2c", 0.25, 0.25, 0.2424], ["Ir", "2a", 0.75, 0.25, 0], ["Ge", "2c", 0.25, 0.25, 0.8948], ["Bi", "2b", 0.75, 0.25, 0.5]], "relaxed_in": "r²SCAN+rVV10", "starting_structure": "a calculated one from the Alexandria database"}, "values": {"unscreened_plasma_energy_of_free_electrons_eV": 5.34, "least_unscreened_plasma_energy_over_polarisations_eV": 0.67, "polarisation_of_plasmon_and_onset": "across c", "lowest_plasmon_eV": 11.67, "interband_onset_eV": null, "reflectance_percent": {"450 nm": 42, "550 nm": 49, "633 nm": 57, "650 nm": 58}, "permittivity_at_633_nm": {"ε1": -4.5, "ε2": 12}, "interband_ε2": {"0.5 eV": 15, "0.75 eV": 6.1, "1 eV": 13, "1.25 eV": 14, "1.5 eV": 16, "2 eV": 11, "3 eV": 7.6, "5 eV": 6.6}, "plasmonic_quality_−ε1/ε2_at_633_nm": 0.37, "colour_CIELAB": {"L*": 76, "a*": 1, "b*": 8, "C*": 8}, "sunlight_absorbed_by_an_opaque_piece_percent": 44, "daylight_through_a_10_nm_film_percent": 38, "width_of_hyperbolic_range_eV": 0.85, "absorption_of_a_small_sphere_in_water_um2_per_um3": {"400 to 700 nm": 22, "700 to 1350 nm": 5.3}, "mean_interband_ε2_from_800_to_2500_nm": 12}, "ground_state": {"method": "r²SCAN+rVV10", "program": "dft", "energy_above_hull_meV_per_atom": 92, "magnetic_order": "none"}, "notes_on_the_results": {"notes": ["The free electrons' plasma energy is 5.34 eV (6.5 across c and 0.7 along c). The plasmon is given for light polarised across c, where the crystal conducts best. That polarisation's ε₁ first rises through zero at 5.68 eV, but with an ε₂ of 4.6 that is too damped to count as a plasmon. With such a loss a zero counts only if its width is under a fifth of its energy, and this one's width is more than that energy. The lowest zero that is sharp, or has little loss, is the plasmon at 11.67 eV.", "Up to 8 eV, the mean ε₂ of the transitions between bands has a local peak of 18 at 1.6 eV. For light polarised across c, the ε₂ of the transitions between bands is already over 1 at 0.3 eV, the lowest energy that is looked at, so no onset is given. A clear window, in which it stays under 1 just above the plasmon, is looked for only where the plasmon lies under 5 eV.", "At 633 nm, by axis, ε is −9.7 + 12i across c and 5.9 + 12i along c. Depending on the polarisation, it reflects 66% across c and 39% along c, a contrast of 26 points by the unrounded values.", "The absorption of a small sphere of it in water has no strong, clear peak between 0.5 and 5 eV, but rises to 62 μm² per μm³ by 5 eV. The sphere's plasmon needs ε₁ near −3.5 and a small ε₂.", "From 0.3 eV, the lowest energy that is looked at, to 1.15 eV the crystal is hyperbolic: ε₁ is negative for one polarisation and positive for another, and in both larger in size than ε₂. The loss matters least at 0.64 eV, where ε is −91 + 25i across c and 16 + 1.2i along c. Its upper end is set by the negative ε₁, and just beyond it ε is −18 + 19i across c."]}, "run_times": {"this_property": ["r²SCAN+rVV10 single point with independent-particle optics (8 atoms, 294 k-points, 147-point k-mesh for the optics, 139 bands, k·p interpolation between the k-points): 1.8 min on 4 vCPUs (Intel Xeon)."]}}